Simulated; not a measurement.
{"formula": "KNbSi2O7", "space_group": "P4bm", "property": "Bader charges", "method": {"name": "r²SCAN, with Bader's analysis of the density", "program": "our DFT code", "known_error": "In our tests on over 100 crystals, our DFT code's and VASP's mean charges of an element differed by 0.01 e in the median, and by about 0.3 e at most, in perchlorates, where our DFT code's match a calculation with all the electrons."}, "notes": ["Sites are numbered by element in the order of the structure's list, and are given only where an element's atoms differ by 0.05 e or more.", "A Bader charge is not an oxidation state: in a salt it's usually smaller, and in an alloy it also counts how the atoms share the space.", "Our own script averages the atoms' charges, and gives any maximum of the density on a bond between two like atoms of a non-metal or metalloid to those atoms.", "The remaining notes are on the crystal's structure and ground state.", "In a wide-gap oxide of Ti, V, Nb, Ta, Mo or W, the gap in r²SCAN is typically 0 to 15% below the measured edge of absorption, by our tests."], "values": {"mean_charges_e": {"K": 0.89, "Nb": 2.94, "Si": 3.35, "O": -1.5}, "charges_of_unlike_sites_e": {"O1": -1.11, "O2": -1.09, "O3": -1.69, "O4": -1.69, "O5": -1.7, "O6": -1.51, "O7": -1.51}, "mean_basin_volumes_Å3": {"K": 19.0, "Nb": 9.2, "Si": 2.7, "O": 16.9}}, "structure": {"cell": {"a": 8.78, "c": 8.119}, "sites": [["K", "4c", 0.1787, 0.6787, 0], ["Nb", "2a", 0, 0, 0.2254], ["Nb", "2a", 0, 0, 0.7291], ["Si", "4c", 0.3765, 0.8765, 0.3087], ["Si", "4c", 0.3763, 0.8763, 0.7025], ["O", "2a", 0, 0, 0.0058], ["O", "2a", 0, 0, 0.5096], ["O", "2b", 0.5, 0, 0.2362], ["O", "2b", 0.5, 0, 0.7749], ["O", "4c", 0.3814, 0.8814, 0.5056], ["O", "8d", 0.0767, 0.212, 0.2392], ["O", "8d", 0.0762, 0.2114, 0.7715]], "relaxed_in": "r²SCAN", "starting_structure": "a measured one from the Crystallography Open Database"}, "ground_state": {"method": "r²SCAN", "program": "our DFT code", "energy_above_hull_meV_per_atom": 0, "magnetic_order": "none"}, "notes_on_the_results": {"notes": ["The basins leave out 3% of the cell, where the density is under 0.001 electrons per bohr³."]}, "run_times": {"this_property": ["Our DFT code, r²SCAN single point with Bader charges (44 atoms, 72 k-points): 26 s on 16 vCPUs (AMD EPYC)."]}}